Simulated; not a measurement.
{"formula": "GaAlO3", "space_group": "R32", "property": "point defect", "of": {"defect": "interstitial H"}, "method": {"name": "r²SCAN supercell at one k-point, searched from several starting structures in PBEsol, corrected for its size, and set against HSE06's band edges, with the energies of the states that are stable or nearly so from a larger supercell of 190 atoms", "program": "VASP 6.6.1, with our DFT code for the band edges and the permittivity, and pydefect 0.10.1 for the correction", "known_error": "Hydrogen's levels were 0.07 eV from measured ones on average in eight semiconductors, though in wide gaps it came out deep where a shallow state is also seen; formation energies were 0.5 eV off for Schottky and Frenkel pairs, nearly all in halides, and a like calculation of neutral oxygen vacancies was 0.8 eV off; those tests had no larger supercell."}, "notes": ["Charges from +1 to −1 were calculated, in a supercell of 80 atoms whose images lie 9.8 Å apart. There, at one mean-value k-point, away from Γ, VASP relaxed 15 defect structures with PBEsol, and then, with r²SCAN, the best at each charge that the defect held. A relaxation stops, often at its first step in the second functional, once it is predicted to gain under 4 meV more in the first or 8 meV in the second, and that gain is counted. One that runs out of steps may have up to 50 meV left. The size correction (after Kumagai and Oba) uses a static permittivity of 10.7 to 14.9 by axis.", "Only its likeliest places were calculated, so a lower one may have been missed. Only the nearest neighbours are listed, so longer bonds may be left out. HSE06 often makes so wide a gap too narrow, by a few tenths of an eV or, in the widest, by over 2 eV, so levels may lie further from one edge or both than is given, and one just inside the true gap may be missed. The edges' error also passes into the formation energies of charged states, and of those with a shallow or localised carrier.", "The remaining notes are on the crystal's structure and ground state.", "The gap in r²SCAN is typically 20 to 30% too narrow, by our tests."], "structure": {"cell": {"a": 4.876, "c": 13.212}, "sites": [["Ga", "6c", 0, 0, 0.1043], ["Al", "6c", 0, 0, 0.3971], ["O", "9d", 0.3165, 0, 0], ["O", "9e", 0.7055, 0, 0.5]], "relaxed_in": "r²SCAN", "starting_structure": "an ordered model of a disordered alloy, made by putting other elements into a structure from the Materials Project or the Crystallography Open Database and relaxing it with the learned potential PET-OMat"}, "values": {"host_band_gap_eV": 6.02, "stable_charges": [1, -1], "transition_levels": [{"charges": "+1/-1", "above_valence_band_eV": 5.12, "below_conduction_band_eV": 0.91}], "formation_energy_with_fermi_level_at_valence_band_top_eV": {"+1": -1.72, "-1": 8.52}, "formation_energy_with_fermi_level_in_mid_gap_eV": 1.3, "growth_for_these_energies": {"favours_the_defect": "most", "chemical_potentials_from_elements_at_0_K_eV": {"H": -0.71}, "in_equilibrium_with": ["H₂ gas at 1000 K and 1 bar"]}}, "ground_state": {"method": "r²SCAN", "program": "our DFT code", "energy_above_hull_meV_per_atom": 20, "magnetic_order": "none"}, "notes_on_the_results": {"notes": ["Aligned by the mean electrostatic potential, HSE06's valence-band top lies 0.85 eV below r²SCAN's, and its conduction-band bottom 0.22 eV above r²SCAN's, whose gap is 4.96 eV with the supercell's settings. Unless it is said below, a deep level stays put while those edges move, so its depth changes by that edge's shift.", "With r²SCAN, VASP also relaxed the states that are stable or nearly so in a larger supercell, of 190 atoms whose images lie 13.0 Å apart, and corrected them likewise. That changed their energies by +0.01 eV at +1, −0.01 eV at 0, −0.03 eV at 0 with the electron trapped and −0.02 eV at −1. The results include those changes, while the structures, the relaxation that follows a capture and any other state's energy are the first cell's. Counting from the valence-band top, the first cell alone gave (+1/−1) at 5.13 eV.", "The level (+1/−1) takes more than one electron at once (negative U), and there the charge 0 lies 0.36 eV higher with its electron self-trapped (and its self-interaction taken out).", "At a charge of +1, it has 1 O at 1.00 Å. At a charge of −1, it has 1 Ga at 1.58 Å and 1 Al at 1.81 Å.", "The following capture's numbers are only for information, and aren't settled, since one of its two states is never stable. At a charge of 0 the defect can capture a hole from the valence-band top, which frees 5.48 eV. The atoms then move, by 2.8 amu^½ Å in mass-weighted distance, and give 2.71 eV to phonons, so the emission peaks at 2.76 eV. Of that relaxation, 0.45 eV is the correction for the cell's size, mostly for the ions' polarisation beyond it. The motion and its forces are only those within the cell. By the forces that set off that motion, the phonons' mean energy is 164 meV, and so the Huang–Rhys factor is 17. That makes the band 1.57 eV wide at half its height in the cold, and 1.57 eV at 300 K. The two states' parabolas cross 0.70 eV up, which is the classical barrier to capture without light. Any error in HSE06's gap passes into these energies. This capture is at the level (+1/0), 5.48 eV above the valence-band top and 0.54 eV below the conduction-band bottom. That isn't among the levels above, since the state at a charge of 0 misses being stable by 0.36 eV where it comes nearest. In that state the electron traps itself. 32% of its orbital is on one Ga, with 45% in all on four O and 10% on one H nearby. The Ga's 6 bonds to O, of 1.83 to 2.32 Å, change by between −0.01 and +0.34 Å. The Ga moves 0.20 Å relative to those neighbours. Farther out, one H at 2.08 Å moves most, by 0.66 Å.", "With the Fermi level at the valence-band top, the formation energy is 3.76 eV at a charge of 0. By these runs that charge is never stable.", "H₂ is taken as no richer than at 1000 K and 1 bar, and all else is at 0 K. Steam and hydrogen's other gaseous compounds are counted only as solids at 0 K, so in a crystal that hydrogen reduces easily the true formation energy is higher. With the Fermi level less than 1.72 eV above the valence-band top its energy is below zero, so it would form until it had pushed the Fermi level back."]}, "run_times": {"this_property": ["Our DFT code, r²SCAN single point (10 atoms, 100 k-points): 5 s on 4 vCPUs (AMD EPYC).", "Our DFT code, HSE06 single point with band energies (10 atoms, 4×4×4 k-mesh, bands at 3 k-points): 18 s on 16 vCPUs (AMD EPYC).", "Our DFT code, r²SCAN single point with band energies (10 atoms, 6×6×6 k-mesh, bands at 4 k-points): 8 s on 4 vCPUs (AMD EPYC).", "Our DFT code, r²SCAN DFPT Γ-point phonons, permittivity and Born charges with their ground state (10 atoms, 100 k-points, further k-points of its own for the field's response): 11 s on 16 vCPUs (AMD EPYC).", "pydefect, finite-size charge corrections, 22 runs: 2 to 3 s each on 4 vCPUs (AMD EPYC), summing to 57 s.", "Its runs, timed or not, include those on the perfect crystal, and any on an element, but not those behind its hull of competing phases."]}}